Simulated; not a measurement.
{"formula": "SrFeOSe", "space_group": "Pnma", "property": "effective masses", "method": {"name": "r²SCAN without spin–orbit coupling or phonons, as the bare bands' conductivity masses, averaged over each edge's carriers at 300 K", "program": "The DFT code and BoltzTraP2 26.3.1", "known_error": "We have no test on magnets or on bands as narrow as its holes', whose masses depend strongly on the functional, and whose real carriers often hop as small polarons."}, "notes": ["A carrier's mass is the harmonic mean over directions.", "The distance to the next band is the least at one k-point, among the states within 0.1 eV of the edge.", "The moments are held in their order, which a real crystal may have lost at 300 K. Another order, even of nearly the same energy, can halve or double a heavy mass.", "Values are capped at 50 mₑ. A heavier mass is only rough, and the interpolation's noise can make it far too light.", "Coordinates of k are in the reciprocal axes of the conventional cell.", "The remaining notes are on the crystal's structure and ground state.", "r²SCAN can choose the wrong magnetic order, or give one to a crystal that really has none.", "r²SCAN puts the magnetic metals Cr, Fe and Co too low in energy beside many of their compounds, so this crystal's energy above the hull may be too high."], "caution": "Some of these results are doubtful; see the notes after them.", "values": {"electron_mass_mₑ": 2.7, "electron_masses_by_direction_mₑ": {"along a": 1.4, "along b": 3.5, "along c": 6.5}, "electron_density_of_states_mass_mₑ": 3.9, "effective_density_of_conduction_states_at_300_K_per_cm3": 1.9e+20, "conduction_bottom_at": "zone-boundary point k = (0, 0.5, 0.5)", "distance_to_the_next_conduction_band_of_its_spin_eV": 0.0, "hole_mass_mₑ": 12, "hole_masses_by_direction_mₑ": {"along b": 5.1, "along c": 24, "along a": "over 50"}, "hole_density_of_states_mass_mₑ": 16, "effective_density_of_valence_states_at_300_K_per_cm3": 1.6e+21, "valence_top_at": "near k = (0.47, 0.15, 0)", "distance_to_the_next_valence_band_of_its_spin_eV": 0.0}, "structure": {"cell": {"a": 6.147, "b": 4.152, "c": 13.07}, "sites": [["Sr", "4c", 0.2445, 0.25, 0.0878], ["Fe", "4c", 0.1358, 0.25, 0.7974], ["O", "4c", 0.3293, 0.25, 0.6849], ["Se", "4c", 0.2438, 0.25, 0.401]], "relaxed_in": "r²SCAN", "starting_structure": "a calculated one from the Open Quantum Materials Database"}, "ground_state": {"method": "r²SCAN", "program": "dft", "energy_above_hull_meV_per_atom": 77, "magnetic_order": "antiferromagnetic"}, "notes_on_the_results": {"notes": ["Two bands of one spin meet at the conduction bottom, to within 5 meV.", "Holes, whose edge lies at a point near k = (0.47, 0.15, 0): 5.10 mₑ along b, 24.2 along c and 120 along a, with a harmonic mean of 12.2. Their density-of-states mass, with all bands and valleys, is 16.1 mₑ. At the edge's own wavevector, the next band of its spin lies 0.05 eV lower. Among the states within 0.1 eV of the edge, that vertical distance falls to zero.", "HSE06 puts the conduction bottom at Γ, so the electrons' masses may differ from these.", "HSE06 puts the valence top at zone-boundary point k = (0.5, 0, 0), so the holes' masses may differ from these.", "The gap of these bands, 1.33 eV, is well under HSE06's, 2.74, but HSE06 can overstate the gaps of such compounds, so either may be the nearer.", "The remaining notes are on the crystal's structure and ground state.", "Without a U, the gap in r²SCAN of a compound with moments on an open d shell can be several times too narrow."]}, "run_times": {"this_property": ["r²SCAN single point with band energies, 6 runs (16 atoms, 120 k-points, spin-polarised): from 25 s (bands at 42 k-points) to 6.4 min (bands at 320 k-points) on 16 vCPUs, summing to 16 min.", "BoltzTraP2, band interpolation and Boltzmann transport (16 atoms, 16 bands, 337 irreducible k-points): 7 s on 4 vCPUs (Intel Xeon).", "Together these used 4.3 vCPU-hours."]}}